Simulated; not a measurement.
{"formula": "Hg2GeSiAs4", "space_group": "I-4", "property": "Seebeck coefficient against doping and temperature", "of": {"carriers": "holes"}, "method": {"name": "Boltzmann equation at a constant relaxation time, on HSE06's bands with spin–orbit coupling", "program": "The DFT code and BoltzTraP2 26.3.1", "known_error": "In our tests on five undoped semimetals at 300 K, it had the wrong sign in two, and missed the measured coefficients by 8 to 79 μV/K, while it gave another, Fe₂VAl, a false gap of about 1 eV. In later tests with the DFT code on ScAs and WSi₂, whose bands overlap by over 1 eV, it had the right signs, and missed their small coefficients by up to 7 μV/K. In our tests on 16 doped crystals with gaps under 1 eV in r²SCAN, it missed 66 measured coefficients by 20 μV/K in the median, and nine in ten by under 70. Our tests had bands that were fitted to HSE06's levels at fewer k-points."}, "notes": ["The undoped values hang on the gap, and the coefficient above all on the assumption that electrons and holes have the same relaxation time. At 300 K they hold only for a perfect crystal, since a real one's defects can outnumber so few carriers.", "Each mass is that of one parabolic band with as many holes and the same conductivity or Seebeck coefficient. Those are of the holes alone, and count the undoped crystal's own among them.", "The values without an axis are for grains of all orientations side by side.", "While one sign of carrier conducts, the coefficient depends on how the relaxation time changes with energy, and not on its length. The second set of values has scattering in proportion to the density of states, which in doped crystals missed measurements by more, nearly always falling short, and sometimes had the wrong sign.", "Doping only moves the Fermi level in the static crystal's bands, which is crude at 10²¹ per cm³. Phonon drag and polarons are left out, and whether the crystal can be so doped or so heated isn't calculated."], "caution": "Some of these results are doubtful; see the notes after them.", "structure": {"cell": {"a": 5.916, "c": 11.156}, "sites": [["Hg", "2a", 0, 0, 0], ["Hg", "2c", 0, 0.5, 0.25], ["Ge", "2b", 0, 0, 0.5], ["Si", "2d", 0, 0.5, 0.75], ["As", "8g", 0.2171, 0.2558, 0.6277]], "relaxed_in": "r²SCAN+rVV10", "starting_structure": "a calculated one from the Open Quantum Materials Database"}, "values": {"net_doping_per_cm3": [1e+18, 1e+19, 1e+20, 1e+21], "seebeck_coefficient_microvolt_per_K": {"300 K": [290, 161, 85, 36], "600 K": [6, 268, 160, 71], "900 K": [-58, 184, 218, 101]}, "seebeck_coefficient_with_scattering_by_density_of_states_microvolt_per_K": {"300 K": [-69, 32, 15, 0], "600 K": [-127, -170, 6, 4], "900 K": [-70, -132, -108, 5]}, "seebeck_coefficient_by_axis_microvolt_per_K": {"a": {"300 K": [339, 200, 88, 36], "600 K": [11, 293, 164, 71], "900 K": [-58, 199, 222, 101]}, "c": {"300 K": [258, 122, 78, 37], "600 K": [0, 234, 152, 71], "900 K": [-58, 160, 211, 100]}}, "conductivity_over_relaxation_time_1e18_per_ohm_m_s": {"300 K": [0.17, 1.2, 7.4, 48], "600 K": [0.37, 0.92, 6.8, 46], "900 K": [1.1, 1.1, 6.1, 42]}, "conductivity_over_relaxation_time_by_axis_1e18_per_ohm_m_s": {"a": {"300 K": [0.097, 0.89, 7.4, 46], "600 K": [0.31, 0.79, 6.7, 44], "900 K": [0.97, 0.96, 5.9, 41]}, "c": {"300 K": [0.3, 1.8, 7.3, 52], "600 K": [0.49, 1.2, 7.1, 49], "900 K": [1.3, 1.3, 6.5, 45]}}, "undoped_seebeck_coefficient_microvolt_per_K": {"300 K": -148, "600 K": -98, "900 K": -81}, "undoped_seebeck_coefficient_with_scattering_by_density_of_states_microvolt_per_K": {"300 K": -178, "600 K": -87, "900 K": -60}, "undoped_seebeck_coefficient_by_axis_microvolt_per_K": {"a": {"300 K": -171, "600 K": -102, "900 K": -83}, "c": {"300 K": -122, "600 K": -93, "900 K": -78}}, "undoped_conductivity_over_relaxation_time_1e18_per_ohm_m_s": {"300 K": 0.069, "600 K": 0.48, "900 K": 1.2}, "undoped_conductivity_over_relaxation_time_by_axis_1e18_per_ohm_m_s": {"a": {"300 K": 0.054, "600 K": 0.41, "900 K": 1.1}, "c": {"300 K": 0.1, "600 K": 0.64, "900 K": 1.5}}, "undoped_carriers_of_each_sign_per_cm3": {"300 K": 5e+16, "600 K": 5.6e+17, "900 K": 2e+18}, "fermi_level_below_the_valence_band_top_eV": {"300 K": [-0.02, 0.05, 0.17, 0.42], "600 K": [-0.12, -0.01, 0.14, 0.4], "900 K": [-0.22, -0.11, 0.09, 0.37]}, "conductivity_mass_in_electron_masses": {"300 K": [0.17, 0.23, 0.38, 0.59], "600 K": [0.3, 0.32, 0.41, 0.62], "900 K": [0.4, 0.41, 0.47, 0.67]}, "seebeck_mass_in_electron_masses": {"300 K": [0.23, 0.31, 0.64, 1.2], "600 K": [0.46, 0.5, 0.72, 1.2], "900 K": [0.68, 0.7, 0.83, 1.2]}, "highest_power_factor_over_relaxation_time_1e10_W_per_m_K2_s": {"300 K": 6.5, "600 K": 23, "900 K": 44}, "doping_at_that_power_factor_per_cm3": {"300 K": 4e+20, "600 K": 7e+20, "900 K": 7e+20}, "seebeck_coefficient_at_that_power_factor_microvolt_per_K": {"300 K": 54, "600 K": 83, "900 K": 116}, "with_a_coefficient_of_at_least_100_microvolt_per_K": {"highest_power_factor_over_relaxation_time_1e10_W_per_m_K2_s": {"300 K": 4.6, "600 K": 23}, "doping_at_that_power_factor_per_cm3": {"300 K": 5e+19, "600 K": 4e+20}, "seebeck_coefficient_at_that_power_factor_microvolt_per_K": {"300 K": 101, "600 K": 100}}, "gap_of_these_bands_eV": 0.1}, "ground_state": {"method": "r²SCAN+rVV10", "program": "dft", "energy_above_hull_meV_per_atom": 47, "magnetic_order": "none"}, "notes_on_the_results": {"notes": ["HSE06's levels were calculated at every k-point. A rough fit to them, from r²SCAN's bands, served only to choose the first of those k-points.", "The bands have a gap of 0.10 eV, against a gap of 0.03 eV in r²SCAN with spin–orbit coupling. A narrow gap or an overlap can change much with the method, and these results with it. HSE06 was made self-consistent on a thin k-mesh, which can widen a narrow gap by about 0.05 eV.", "Within 0.3 eV of their top, the valence bands have maxima at Γ (one valley) and at Γ (one valley, 0.20 eV lower).", "The sums count the calculated bands' states within 1.2 eV of the band edges, with BoltzTraP2's limit on the Fermi function's argument (fd._FD_XMAX) set to 60. For the second set, our script finds the mean squared velocity at each energy in bins of 0.005 meV, on up to eight randomly shifted k-meshes.", "BoltzTraP2 interpolated the bands from 216 k-points that symmetry leaves distinct, and misses further points near the edges by about 3 meV. As a check, the sums were repeated with those further points in the interpolation, and on a coarser mesh of the interpolated bands, each time with other random shifts. That changes the given tables of Seebeck coefficients and conductivities by 3% or less, with a coefficient's size taken as at least 86 μV/K and at most 500.", "If the real crystal has a gap, even HSE06 may leave it too narrow or closed, since the structure was relaxed without one, which can move the bonds that set it.", "The undoped crystal's own electrons and holes change the coefficient by 10 μV/K or more up to 10¹⁸ per cm³ at 300 K, up to 10¹⁹ at 600 K and up to 10¹⁹ at 900 K, and the second set's often at heavier doping and lower temperature too. Those values, of which some even have their sign reversed, hang on the gap, and on giving electrons and holes the same relaxation time.", "The highest power factor is sought among the dopings of 10¹⁷ to 10²¹ per cm³ that give the coefficient the carriers' own sign, and leave the Fermi level within 0.5 eV of the gap. At 300 and 600 K its coefficient is under 100 μV/K in size, so the carriers' own conduction of heat would leave a poor thermoelectric.", "The remaining notes are on the crystal's structure and ground state.", "The ground state's bands, in r²SCAN+rVV10, touch or overlap only slightly, and that functional can close a real gap."]}, "run_times": {"this_property": ["r²SCAN single point, 2 runs (8 atoms): 8 s (4×4×4 k-mesh) and 14 s (200 k-points) on 4 vCPUs (AMD EPYC).", "r²SCAN single point with band energies, 4 runs (8 atoms, 128 k-points): from 12 s (bands at 18 k-points) to 30 s (bands at 98 k-points) on 4 vCPUs (AMD EPYC), summing to 73 s.", "r²SCAN single point with band energies (8 atoms, 128 k-points, bands at 545 k-points): 30 s on 16 vCPUs (AMD EPYC).", "r²SCAN+SOC single point with band energies, 7 runs (8 atoms, 5×5×5 k-mesh): from 10 s (bands at 5 k-points) to 37 s (bands at 122 k-points) on 16 vCPUs (AMD EPYC), summing to 2.9 min.", "Gaussian-process model of a hybrid's correction to the bands, 5 runs: 2 s each on 4 vCPUs (AMD EPYC), summing to 10 s.", "HSE06+SOC single point with band energies, 4 runs (8 atoms, 16 k-points, light settings): from 1.9 min (bands at 15 k-points) to 2.1 min (bands at 19 k-points) on 16 vCPUs (AMD EPYC), summing to 7.8 min.", "HSE06+SOC single point with band energies, 4 runs (8 atoms, 16 k-points, light settings): from 4.3 min (bands at 15 k-points) to 45 min (bands at 147 k-points) on 16 vCPUs (Intel Xeon), summing to 86 min.", "BoltzTraP2, band interpolation and Boltzmann transport, 3 runs (8 atoms, 8 bands): from 26 s (248 irreducible k-points) to 35 s (216 irreducible k-points) on 4 vCPUs (AMD EPYC), summing to 87 s.", "BoltzTraP2, band interpolation and search for valleys (8 atoms, 8 bands, 216 irreducible k-points): 13 s on 4 vCPUs (AMD EPYC).", "Together these used 26 vCPU-hours."]}}